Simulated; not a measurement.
{"formula": "Sr3CoN3", "space_group": "P6_3/m", "property": "dielectric response", "method": {"name": "r²SCAN+U (U = 2.3 eV on Co) finite displacements for the vibrations and the Born charges, by forces and Berry phases, and HSE06 perturbation theory for the electronic permittivity, at 0 K, in its magnetic order and averaged over that order's domains", "program": "dft", "known_error": "In our tests of this method on magnetic insulators in which HSE06 gave a value, most of them with a U, the electronic permittivity was typically 5% from the measured one (12 crystals, whose mean errors reached 10%), and the static one typically 7% (15, many measured at room temperature, whose mean errors reached 21%)."}, "notes": ["Perturbation theory here doesn't take r²SCAN with spin, so the electronic permittivity is HSE06's, on the same structure.", "The indices and the reflectance, at normal incidence, hold well below the gap and above the vibrations, and the polarisability is by Clausius and Mossotti's relation. A single permittivity is a mean over directions, and the single index and the reflectance follow from the mean electronic permittivity. The principal indices are listed lowest first, and the birefringence is their spread.", "Tensors have x along a and y in the plane of a and b, and a Born tensor is that of the atom at its site's listed position, with a row for each direction of the field.", "The listed frequencies are harmonic, at Γ and transverse, with each degenerate set given once. Stability away from Γ wasn't calculated.", "The remaining notes are on the crystal's structure and ground state.", "r²SCAN can choose the wrong magnetic order, or give one to a crystal that really has none."], "caution": "Some of these results are doubtful; see the notes after them.", "values": {"static_permittivity": 13.8, "electronic_permittivity": 6.25, "ionic_permittivity": 7.56, "refractive_index": 2.5, "principal_refractive_indices": [2.135, 2.664, 2.664], "birefringence": 0.529, "reflectance_below_the_gap": 0.184, "electronic_polarisability_Å3_per_formula_unit": 20.2, "static_permittivity_tensor": [[14.6, 0, 0], [0, 14.6, 0], [0, 0, 12.2]], "electronic_permittivity_tensor": [[7.1, 0, 0], [0, 7.1, 0], [0, 0, 4.56]], "born_charges_e": [{"site": "Sr", "mean": 2.33, "tensor": [[1.67, -0.71, 0], [-0.77, 2.89, 0], [0, 0, 2.44]]}, {"site": "Co", "mean": 0.76, "tensor": [[1.69, 0.15, 0], [-0.15, 1.69, 0], [0, 0, -1.08]]}, {"site": "N", "mean": -2.59, "tensor": [[-3.48, -0.38, 0], [-0.22, -2.21, 0], [0, 0, -2.08]]}], "infrared_active_frequencies_cm-1": [134, 167, 202, 301, 373, 605], "permittivity_that_each_adds": [0.36, 1.41, 2.91, 1.14, 1.09, 0.66], "other_optical_frequencies_cm-1": [100, 102, 121, 126, 130, 130, 141, 157, 173, 187, 201, 272, 284, 287, 308, 347, 388, 590, 593, 595], "highest_polar_longitudinal_frequency_cm-1": 655}, "structure": {"cell": {"a": 7.611, "c": 5.277}, "sites": [["Sr", "6h", 0.3649, 0.0777, 0.25], ["Co", "2c", "1/3", "2/3", 0.25], ["N", "6h", 0.1097, 0.6941, 0.25]], "relaxed_in": "r²SCAN", "starting_structure": "a calculated one from the Materials Project"}, "ground_state": {"method": "r²SCAN", "program": "dft", "energy_above_hull_meV_per_atom": 0, "magnetic_order": "antiferromagnetic", "kind_of_order_is_decided_in_this_method": false}, "notes_on_the_results": {"notes": ["In r²SCAN the gap is under 0.3 eV, so the crystal was relaxed again in r²SCAN+U, with a U of 2.3 eV on Co. These results are for that crystal, and the structure that is given is the one from which it began. The new cell is 0.3% larger, and its gap on the k-mesh is 0.58 eV.", "Of the 7.56 that the ions add to the mean permittivity, 2.91 comes from the vibration at 202 cm⁻¹ (kinetic energy 45% Co, 35% Sr and 20% N), 1.41 from that at 167 cm⁻¹ (71% Co and 24% Sr) and 1.14 from that at 301 cm⁻¹ (83% N and 13% Co). The lowest vibration that adds 0.1 or more is at 134 cm⁻¹ (91% Sr), and adds 0.36. The polar vibrations' mean frequency, weighted by what each adds and taken over inverse squares, is 214 cm⁻¹.", "The lowest optical vibration's kinetic energy is 98% Sr, and the highest one's 77% N and 23% Co.", "Where the gap without exact exchange is narrow or closed, as it is here, HSE06's electronic permittivity can be far off.", "The structure's symmetry forbids piezoelectricity.", "A comparison in PBEsol, with a U of 3.32 eV on Co, on the crystal relaxed again, gave no result. In PBEsol+U the least direct gap is only 0.20 eV, under our limit of 0.3 eV, below which the response to a field may not be converged. That relaxation, and any run in PBEsol with phonons or Berry phases, count in this record's times, but not in its values.", "The remaining notes are on the crystal's structure and ground state.", "The magnetic order is undecided, since the states that were compared may fill their orbitals differently.", "Calculated moments can open a gap as narrow as this crystal's in one that is really a metal, as r²SCAN's do in TaSe₂, though a real gap may also be wider."]}, "run_times": {"this_property": ["r²SCAN+U single point, 4 runs (28 atoms, spin-polarised): from 13 s (24 k-points) to 46 s (96 k-points) on 16 vCPUs (AMD EPYC), summing to 1.9 min.", "r²SCAN+U search for the lowest filling of the orbitals (28 atoms, 6 k-points, spin-polarised, light settings): 22 s on 4 vCPUs (AMD EPYC).", "r²SCAN+U relaxation (28 atoms, 40 k-points, spin-polarised, 5 steps): 32 s on 16 vCPUs (AMD EPYC).", "r²SCAN+U single point with band energies, 2 runs (28 atoms, 80 k-points, spin-polarised): 43 s (bands at 37 k-points) and 95 s (bands at 100 k-points) on 16 vCPUs (AMD EPYC).", "r²SCAN+U finite-difference Γ-point phonons with their ground state (28 atoms, 80 k-points, spin-polarised): 20 min on 16 vCPUs (AMD EPYC).", "r²SCAN+U single point with Berry-phase polarisation, 29 runs (28 atoms, 105 k-points, spin-polarised): 28 s to 2.4 min each on 16 vCPUs (AMD EPYC), summing to 43 min.", "HSE06 single point (28 atoms, 18 k-points, spin-polarised): 12 min on 16 vCPUs (AMD EPYC).", "HSE06 DFPT permittivity and Born charges with their ground state (28 atoms, 18 k-points, further k-points of its own for the field's response, spin-polarised): 35 min on 32 vCPUs (AMD EPYC).", "PBEsol+U single point, 4 runs (28 atoms, 24 k-points, spin-polarised): 25 to 37 s each on 4 vCPUs (AMD EPYC), summing to 2.1 min.", "PBEsol+U single point, 2 runs (28 atoms, spin-polarised): 20 s (80 k-points) and 22 s (96 k-points) on 16 vCPUs (AMD EPYC).", "PBEsol+U search for the lowest filling of the orbitals (28 atoms, 6 k-points, spin-polarised, light settings): 11 s on 4 vCPUs (AMD EPYC).", "PBEsol+U relaxation (28 atoms, 40 k-points, spin-polarised, 5 steps): 26 s on 16 vCPUs (AMD EPYC).", "PBEsol+U single point with band energies, 2 runs (28 atoms, 80 k-points, spin-polarised): 61 s (bands at 100 k-points) and 62 s (bands at 32 k-points) on 16 vCPUs (AMD EPYC).", "Together these used 41 vCPU-hours."]}}